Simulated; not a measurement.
{"formula": "Nd2W2O9", "space_group": "P2_1/c", "property": "relaxed structure and formation energy", "method": {"name": "r²SCAN", "program": "our DFT code", "known_error": "On compounds of trivalent lanthanides with 4f in the core in our tests, it missed measured volumes by 1.5% and five formation enthalpies by 0.1 eV per atom on average. Its competing phases and elements may have used any of our builds. Put on one zero, their energies agreed within 0.13 meV per atom in nine of ten, but about one magnetic run in fifty ended in another state."}, "notes": ["A learned potential took the relaxation's first steps, and DFT finished it. No distortion of lower symmetry was looked for, except any that an order of spins or orbitals brings, so the crystal may be unstable against one.", "The values with spin–orbit coupling rest on a further run, with no atom moved. All the others leave it out. In our tests on six compounds, our DFT code and VASP differed by 0.01 eV per atom on average in the coupling's effect on the formation energy.", "The hull is built from a list of measured and predicted phases of these elements, in the same method. Most of those were relaxed by a learned potential and then loosely by DFT, which in a few left the potential's cell as it was.", "A label such as Nd1 counts that element's sites, in the structure's order.", "The formation energy is relative to double hcp Nd, bcc W and O₂ molecules.", "Nd is calculated as trivalent, with its 4f electrons held in the core, so their moment and levels are left out. Its PAW file is pslibrary's, regenerated with an added f projector that was set by agreement with VASP.", "Holding 4f in the core leaves false steps in formation energy from one lanthanide to the next. In our tests against measurement, and relative to La₂O₃, the sesquioxides in plain r²SCAN are bound too weakly by 0.4 eV for each Pr, 0.25 for Nd and 0.1 for Sm, and too strongly by up to 0.1 for Tb to Er and 0.2 for Tm. Gd's and Lu's, with 4f in the valence, are 0.15 and 0.2 too weak on that scale. The steps are smaller in alloys. The energy above the hull mostly cancels these steps. A frozen 4f shell overstates the lanthanides' contraction. In our r²SCAN tests against measured cells, insulators' volumes were typically 2% too large with Pr or Nd and 1 to 2% too small with Dy to Tm, against 0.5% too large with Y, La or Lu.", "The gap in r²SCAN is usually too narrow, but the 4f levels that are left out, above all Pr's and Tb's, can really lie inside a wide gap, and make the real one narrower still.", "Its values with spin–orbit coupling are our DFT code's without it, plus the changes that VASP finds in r²SCAN, since our DFT code can't add it with our PAW files that hold 4f electrons in the core."], "values": {"formation_energy_eV_per_atom": -2.993, "energy_above_hull_meV_per_atom": 0, "band_gap_eV": 3.72, "gap_is_direct": true, "least_direct_gap_eV": 3.72, "density_g_per_cm3": 7.94, "volume_Å3_per_atom": 12.87, "magnetic_order_without_4f_moments": "none", "formation_energy_with_spin_orbit_eV_per_atom": -2.97, "band_gap_with_spin_orbit_eV": 3.67, "least_direct_gap_with_spin_orbit_eV": 3.67, "dimensions_of_bonding": 3, "is_polar": false, "nearest_neighbours_Å": {"W–O": 1.79, "Nd–O": 2.36}, "neighbours": {"Nd1": "9 O (8 at 2.39 to 2.64 and 1 at 3.16 Å) [1 more O at 3.46 Å]", "Nd2": "9 O at 2.36 to 2.77 Å [1 more O at 3.42 Å]", "W1 and W2": "6 O at 1.79 to 2.23 Å [WO₆ octahedron, uneven bonds, angles 75 to 109°]", "O1, O3, O7 and O9": "1 W at 1.79 to 1.84 Å and 2 Nd at 2.36 to 2.61 Å", "O2": "1 W at 1.95 Å and 3 Nd (1 at 2.40, 1 at 2.44 and 1 at 2.50 Å)", "O4": "2 W at 1.91 and 2.23 Å (104° apart) and 2 Nd at 2.61 and 2.64 Å", "O5": "2 W at 1.99 and 2.02 Å (137° apart) and 1 Nd at 2.43 Å", "O6": "2 W at 1.85 and 2.20 Å (107° apart) and 1 Nd at 2.77 Å", "O8": "1 W at 1.87 Å and 3 Nd (1 at 2.39, 1 at 2.56 and 1 at 3.16 Å)"}, "shortest_distances_of_other_pairs_Å": {"W–W": 3.26, "Nd–W": 3.38, "Nd–Nd": 3.77}, "lowest_mixture_of_other_formulas": [{"formula": "Nd2W3O12", "space_group": "C2/c", "share_of_atoms": 0.654, "formation_energy_eV_per_atom": -2.843, "structure_is_from": "the Materials Project"}, {"formula": "Nd2WO6", "space_group": "C2/c", "share_of_atoms": 0.346, "formation_energy_eV_per_atom": -3.225, "structure_is_from": "the Materials Project"}], "energy_above_that_mixture_meV_per_atom": -18}, "measured": ["Measured at 290 K: a = 7.650 Å, b = 9.855 Å, c = 9.233 Å and β = 107.54° (Held and Becker, Acta Crystallographica E, 2008; COD 2218528). The relaxed volume is 0.9% larger. In the measured cell, the relaxed fractional coordinates put every atom within 0.04 Å of its measured place.", "Measured: volume 12.76 Å³/atom (290 K, diffraction)."], "structure": {"cell": {"a": 7.654, "b": 9.885, "c": 9.273, "beta": 107.41}, "sites": [["Nd", "4e", 0.2172, 0.046, 0.4277], ["Nd", "4e", 0.2723, 0.0539, 0.8456], ["W", "4e", 0.0751, 0.7251, 0.4638], ["W", "4e", 0.4295, 0.7472, 0.263], ["O", "4e", 0.0065, 0.0964, 0.1769], ["O", "4e", 0.0532, 0.1059, 0.6068], ["O", "4e", 0.0884, 0.2093, 0.9286], ["O", "4e", 0.2381, 0.6349, 0.1419], ["O", "4e", 0.2412, 0.6893, 0.8609], ["O", "4e", 0.2705, 0.6226, 0.5776], ["O", "4e", 0.4004, 0.2178, 0.3374], ["O", "4e", 0.4544, 0.0911, 0.658], ["O", "4e", 0.4887, 0.1203, 0.0947]], "relaxed_in": "r²SCAN", "before_relaxation": {"source": "a measured one from the Crystallography Open Database", "space_group": "P2_1/c", "cell": {"a": 7.65, "b": 9.855, "c": 9.233, "beta": 107.54}, "sites": [["Nd", "4e", 0.219, 0.0446, 0.426], ["Nd", "4e", 0.2707, 0.0524, 0.846], ["W", "4e", 0.0736, 0.7258, 0.4654], ["W", "4e", 0.4295, 0.7486, 0.2632], ["O", "4e", 0.008, 0.0969, 0.1761], ["O", "4e", 0.0551, 0.1065, 0.6077], ["O", "4e", 0.0909, 0.2091, 0.9261], ["O", "4e", 0.2367, 0.6356, 0.1417], ["O", "4e", 0.2395, 0.6904, 0.861], ["O", "4e", 0.2687, 0.621, 0.5779], ["O", "4e", 0.4005, 0.219, 0.337], ["O", "4e", 0.4562, 0.0887, 0.6553], ["O", "4e", 0.4887, 0.1205, 0.0941]]}}, "notes_on_the_results": {"notes": ["Through its 9 O, Nd1 shares faces with 1 Nd and 1 W, edges with 4 Nd and 2 W, and corners with 1 Nd and 4 W. Through its 9 O, Nd2 shares a face with 1 Nd, edges with 3 Nd and 3 W, and corners with 1 Nd and 5 W. Through its 6 O, W1 shares a face with 1 Nd, edges with 2 Nd and 1 W, and corners with 4 Nd and 1 W (W–O–W 137°). Through its 6 O, W2 shares edges with 3 Nd and 1 W, and corners with 5 Nd and 1 W (W–O–W 137°).", "Another structure of this formula, one built by analogy in space group P-1, lies 11 meV per atom above the crystal.", "The relaxed crystal is itself among the listed phases, one from the Materials Project, and the Materials Project or the COD lists a sample in its space group.", "No moments survive from a start with parallel spins.", "The band gap is direct, at Γ. The valence bands are as high at the zone-boundary point k = (0, 0.5, 0), to within 0.01 eV. Here k is in the reciprocal axes of the conventional cell.", "In VASP's r²SCAN, the gap with spin–orbit coupling is 3.67 eV, against 3.72 eV without it."]}, "run_times": {"relaxation_and_ground_state": ["The learned potential PET-OMat, first guess at the structure, which DFT may not use (52 atoms): 23 s on 4 vCPUs (AMD EPYC).", "Our DFT code, r²SCAN single point, 2 runs (52 atoms): 20 s (16 k-points, spin-polarised) and 21 s (60 k-points) on 16 vCPUs (AMD EPYC).", "Our DFT code, r²SCAN relaxation (52 atoms, 16 k-points, 7 steps): 28 s on 16 vCPUs (AMD EPYC).", "Our DFT code, r²SCAN single point with band energies, 2 runs (52 atoms, 16 k-points): 18 s (bands at 20 k-points) and 34 s (bands at 50 k-points) on 16 vCPUs (AMD EPYC)."]}}